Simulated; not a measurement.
{"formula": "Ti2Zn17", "space_group": "R-3m", "property": "magnetic ground state among collinear orders", "method": {"name": "r²SCAN", "program": "dft", "known_error": "On metals with no moment on V to Ni or in an f shell in our tests, it told rightly whether a magnet has a net moment or is an antiferromagnet in 4 of 7, gave moments to 7 of 18 that have no magnetic order, and made weak magnets' moments several times too large. Its competing phases and elements may have used any of our builds. Put on one zero, their energies agreed within 0.13 meV per atom in nine of ten, but about one magnetic run in fifty ended in another state."}, "notes": ["The moments are spins alone, and a site's is that within a sphere whose radius is about 0.4 of its atom's shortest bond.", "r²SCAN can give a metal moments that are too large, or that the real one lacks, and can choose the wrong order."], "caution": "Some of these results are doubtful; see the notes after them.", "structure": {"cell": {"a": 8.614, "c": 12.765}, "sites": [["Ti", "6c", 0, 0, 0.3273], ["Zn", "6c", 0, 0, 0.1011], ["Zn", "9d", 0.5, 0, 0.5], ["Zn", "18f", 0.3087, 0, 0], ["Zn", "18h", 0.1607, 0.8393, 0.4849]], "relaxed_in": "r²SCAN", "starting_structure": "a calculated one from the Alexandria database"}, "values": {"magnetic_order": "antiferromagnetic", "kind_of_order_is_decided_in_this_method": true, "net_moment_μB_per_formula_unit": 0.0, "site_moments_μB": {"Ti": [1.08, -1.08]}, "list_of_orders": [{"order": "the ground state's order (spins opposed in all of the Ti–Ti pairs at 4.41 Å and none at 4.98 Å)", "energy_meV_per_magnetic_atom": -49}, {"order": "spins opposed in all of the Ti–Ti pairs at 4.41 Å and 1/3 at 4.98 Å (0.9 μB on Ti)", "energy_meV_per_magnetic_atom": -21}, {"order": "spins opposed in none of the Ti–Ti pairs at 4.41 Å and 1/3 at 4.98 Å (0.7 μB on Ti)", "energy_meV_per_magnetic_atom": -5.7}, {"order": "spins opposed in all of the Ti–Ti pairs at 4.41 Å and 2/3 at 4.98 Å (0.6 μB on Ti)", "energy_meV_per_magnetic_atom": -2.3}, {"order": "parallel spins (0.5 μB on Ti)", "energy_meV_per_magnetic_atom": 0}]}, "ground_state": {"method": "r²SCAN", "program": "dft", "energy_above_hull_meV_per_atom": 38}, "notes_on_the_results": {"notes": ["By their coarse meshes of k-points, the list's energies can be several meV off.", "Spins are opposed in all of the Ti–Ti pairs at 4.41 Å and in none at 4.98 Å. The spins form alternating (001) layers, 4.3 Å apart.", "This is the lowest state found from ten collinear starts. The list's distances and energies, per Ti, are from rougher runs with fewer k-points, on the structure relaxed from parallel spins. With the full k-points, and relaxed only where that promised a gain, this state lies 44 meV per Ti below parallel spins. Relaxing this order promised next to no gain, so its structure is the one to which the parallel start relaxed. The list leaves out further states, from 0.0 up."]}}